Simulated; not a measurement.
{"material": "amorphous Al₅₅Hf₄₀Sr₅ oxide", "family": "amorphous high-κ oxides", "design": {"base": "Al", "second": "Hf", "second_percent": 40, "third": "Sr", "third_percent": 5, "fourth": null, "fourth_percent": 0, "nitrogen": 0}, "nominal_atomic_percent": {"Al": 20.56, "Hf": 14.95, "O": 62.62, "Sr": 1.87}, "method": "The learned potential PET-MAD-S 1.6 cooled 6 melts of about 100 atoms (starting temperature 3900 to 4500 K) at 86 to 98 K/ps, with its pressure corrected to DFT's, to 45% of their starting temperature, and then to 300 K in a few ps. r²SCAN+rVV10 then relaxed each glass's atoms and volume at 0 K. Springs kept the hot anions from pairing. So fast a quench leaves more disorder than a real glass has, and the composition may really crystallise or unmix. VASP then calculated the cells in r²SCAN+rVV10 at one k-point, without spin. A cell counts as relaxed if no force is over 0.15 eV/Å. A learned potential proposes how the ions follow a strain or a field, and directions in which it slides are pinned. That can leave one cell's modulus a fifth too high. The moduli are Voigt's averages, an upper bound. Neighbours are counted within 1.32 times the cation's usual distance to its three nearest anions, and their means are over the cations. The mean bond length averages each kind of bond's median. The formation energy is from the elements' crystals and molecules, whose runs had their own cutoff and k-meshes, with no correction. The electrons' responses are plain r²SCAN's. The spectrum is of independent electrons on a finer mesh, with the empty bands raised by HSE06's shift. Tauc's line is fitted where α is 30,000 to 200,000 per cm, and no gap is given where it ends well below the cells' lowest transitions. The index is at 633 nm, from ε∞ in a finite field, with that spectrum's dispersion.", "check_against_measurements": {"summary": "Against measurements on dense films and bulk glasses of oxides and oxynitrides, this method's mean error, and its root-mean-square error in a change, were: density 1% low and 5% (45 cases); Young's modulus 18% low and 21% (29 cases); index 1% high and 3% (34 cases); dielectric constant κ 3% low and 37% (76 cases); Tauc gap 13% low and 23% (31 cases, and 1 with no value). Over amorphous materials of all sorts, they were 1% high and 2% for 50 bond lengths, and 1% high and 13% for 53 coordination numbers. No formation energy or thermal conductivity was compared.", "properties": {"density": {"bar": "met", "least_change_taken_as_resolved": "12%"}, "Young's modulus": {"bar": "missed, with an error in a change of 21% (23% among films), against a bar of 11% and 64% for predicting no change", "least_change_taken_as_resolved": "26%"}, "refractive index": {"bar": "missed, with an error in a change of 4.1% among films, against a bar of 3.5% and 19% for predicting no change", "least_change_taken_as_resolved": "7%"}, "dielectric constant κ": {"bar": "missed, with an error in a change of 37% (45% among films), against a bar of 15% and 90% for predicting no change", "least_change_taken_as_resolved": "57%"}, "Tauc gap": {"bar": "missed, with an error in a change of 23%, against a bar of 9% and 39% for predicting no change", "least_change_taken_as_resolved": "26%"}, "mean bond length": {"bar": "missed, with an error in a change of 2.7% among films, against a bar of 2% and 22% for predicting no change", "least_change_taken_as_resolved": "4%"}, "mean coordination number": {"bar": "missed, with an error in a change of 13% (15% among films), against a bar of 10% and 69% for predicting no change", "least_change_taken_as_resolved": "17%"}}}, "density_g_per_cm3": {"mean": 6.167, "standard_error": 0.053, "cells": 6}, "youngs_modulus_gpa": {"mean": 143.744, "standard_error": 5.485, "cells": 6}, "refractive_index": {"mean": 1.869, "standard_error": 0.007, "cells": 4}, "static_dielectric_constant": {"mean": 13.101, "standard_error": 0.336, "cells": 4}, "tauc_gap_ev": {"mean": 5.673, "standard_error": 0.075, "cells": 4}, "mean_coordination": {"mean": 5.378, "standard_error": 0.066, "cells": 6}, "mean_bond_length_angstrom": {"mean": 2.001, "standard_error": 0.01, "cells": 6}, "formation_energy_ev_per_atom": {"mean": -3.441, "standard_error": 0.007, "cells": 6}, "reuss_lower_bound_on_youngs_modulus_gpa": 131.078, "neighbours": {"Al": {"O": {"number": 4.516, "median_distance_angstrom": 1.803}}, "Hf": {"O": {"number": 6.278, "median_distance_angstrom": 2.104}}, "O": {"Al": {"number": 1.485, "median_distance_angstrom": 1.803}, "Hf": {"number": 1.499, "median_distance_angstrom": 2.104}, "Sr": {"number": 0.225, "median_distance_angstrom": 2.626}}, "Sr": {"O": {"number": 7.727, "median_distance_angstrom": 2.626}}}, "spectrum": {"note": "Near and below the gap it includes the defect states that so fast a quench leaves.", "photon_energy_ev": [4.7, 5.2, 5.7, 6.2, 6.7, 7.2, 7.7, 8.2, 8.7], "epsilon_2": [0.0, 0.002, 0.041, 0.225, 0.769, 1.567, 2.368, 3.13, 3.476]}, "notes_on_the_results": {"remarks": ["HSE06's highest filled and lowest empty levels at Γ, which may be a defect's, lie 5.47, 5.25, 5.28, 5.29 eV apart in the cells. It puts the six levels on each side of the gap 1.14 eV further apart, on average, than r²SCAN does.", "Tauc's line is fitted to the cells' mean r²SCAN spectrum of independent electrons, raised by that much, where α is 30,000 to 200,000 cm⁻¹. α first reaches 10,000 cm⁻¹ at 5.90 eV and 100,000 cm⁻¹ at 6.65 eV.", "The cells' own indices are 1.867, 1.885, 1.853, 1.873, and those cells' mean density is 6.184 g/cm³."]}, "run_times": ["melt and quench on the learned potential PET-MAD-S 1.6 (with VASP's single points, to correct its pressure), 6 runs (99 to 104 atoms): 2,750 to 7,902 s each on 4 vCPUs (AMD EPYC, Intel Xeon).", "r²SCAN+rVV10 relaxation in VASP, 6 runs (99 to 104 atoms): 269 to 944 s each on 16 vCPUs (AMD EPYC, Intel Xeon).", "r²SCAN response to a field in VASP, 4 runs (99 to 104 atoms): 1,015 to 1,856 s each on 16 vCPUs (AMD EPYC, Intel Xeon).", "r²SCAN+rVV10 force constants in VASP, 4 runs (99 to 104 atoms): 782 to 1,165 s each on 16 vCPUs (AMD EPYC).", "r²SCAN+rVV10 elastic constants in VASP, 6 runs (99 to 104 atoms): 1,136 to 4,214 s each on 16 vCPUs (AMD EPYC, Intel Xeon).", "HSE06 levels in VASP, 4 runs (99 to 104 atoms): 150 to 275 s each on 16 vCPUs (AMD EPYC).", "r²SCAN optical spectrum in VASP, 4 runs (99 to 104 atoms): 363 to 706 s each on 16 vCPUs (AMD EPYC, Intel Xeon)."]}